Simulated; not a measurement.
{"formula": "K2SeBr6", "space_group": "P4/mnc", "property": "point defect", "of": {"defect": "Cl on Br's site", "site": ["Br", "8h", 0.2053, 0.2957, 0]}, "method": {"name": "r²SCAN+rVV10 supercell at one k-point, searched from several starting structures in PBEsol, corrected for its size, and set against HSE06's band edges", "program": "VASP 6.6.1, with our DFT code for the band edges and the permittivity, and pydefect 0.10.1 for the correction"}, "notes": ["Charges from +2 to −2 were calculated, in a supercell of 54 atoms whose images lie 10.1 Å apart. There, at one mean-value k-point, away from Γ, VASP relaxed 16 defect structures with PBEsol, and then, with r²SCAN+rVV10, the best at each charge that the defect held. A relaxation stops, often at its first step in the second functional, once it is predicted to gain under 4 meV more in the first or 8 meV in the second, and that gain is counted. One that runs out of steps may have up to 50 meV left. The size correction (after Kumagai and Oba) uses a static permittivity of 7.9 to 10.6 by axis. Of two sites it is on the one that is lowest at a charge of 0, by 0.01 eV in PBEsol. Its other charges were started only there, and on another site its levels may differ.", "An electron that might trap itself beside it wasn't sought. Only the nearest neighbours are listed, so longer bonds may be left out.", "The remaining notes are on the crystal's structure and ground state.", "The gap of a halide in r²SCAN+rVV10 is typically 25 to 35% too narrow, by our tests."], "caution": "Some of these results are doubtful; see the notes after them.", "values": {"stable_charges": null, "transition_levels": null, "formation_energy_with_fermi_level_at_valence_band_top_eV": null, "formation_energy_with_fermi_level_in_mid_gap_eV": null}, "structure": {"cell": {"a": 7.163, "c": 10.763}, "sites": [["K", "4d", 0, 0.5, 0.25], ["Se", "2a", 0, 0, 0], ["Br", "4e", 0, 0, 0.2403], ["Br", "8h", 0.2053, 0.2957, 0]], "relaxed_in": "r²SCAN+rVV10", "starting_structure": "a calculated one from the Materials Cloud three-dimensional crystals database, as copied in the data set Massive Atomic Diversity"}, "ground_state": {"method": "r²SCAN+rVV10", "program": "our DFT code", "energy_above_hull_meV_per_atom": 0, "magnetic_order": "none"}, "notes_on_the_results": {"notes": ["The band edges are HSE06's, by our DFT code, 2.5 eV apart. Aligned by the mean electrostatic potential, HSE06's valence-band top lies 0.24 eV below r²SCAN+rVV10's, and its conduction-band bottom 0.23 eV above r²SCAN+rVV10's, whose gap is 2.01 eV with the supercell's settings. Unless it is said below, a deep level stays put while those edges move, so its depth changes by that edge's shift.", "The defect's levels aren't settled, since at a charge of +2 and −2 the whole cell rearranged. Started from the same rearrangement, the perfect supercell gains nothing that matters in PBEsol, so the rearrangement is the defect's own, and reaches too far for this cell.", "The study goes on without counting those runs of the defect, so none of the numbers below is settled. That leaves no calculated state at a charge of +2, though one there may be stable. It may lie far lower, so any formation energy below may be far too high, and any charge beyond those that were calculated is a guess. As the Fermi level rises through the gap, the defect's charge goes from +1 to 0, then −1. (+1/0) lies 0.42 eV above the valence-band top and 2.06 eV below the conduction-band bottom: its hole traps itself on a pair of Br that were 3.65 Å apart. That comes from the closed shell's own orbital, counted from the band edge, which avoids the self-interaction that spreads such a carrier. This level moves with that edge, so HSE06's shift is no part of its depth. This study doesn't try the perfect crystal, which may trap a hole as deeply by itself. (0/−1) lies 2.37 eV above the valence-band top and 0.11 eV below the conduction-band bottom.", "At a charge of 0, it has 1 Se at 2.44 Å and 2 K at 3.33 Å, where Br had 1 Se at 2.58 Å and 2 K at 3.40 Å. At a charge of −1, with one unpaired electron and 90% of the atoms' spin on one Se and two Br, it has 1 Se at 2.44 Å and 2 K at 3.26 Å, where Br had 1 Se at 2.58 Å and 2 K at 3.40 Å. At a charge of +1 the defect has the trapped hole. It is shared by two Br, which close from 3.65 to 3.00 Å and hold 46% of its orbital each. Two other bonds of 2.58 Å, each between one Br and one Se, lengthen by 0.17 Å.", "Formation energy, not settled: 0.42 eV with the Fermi level in mid-gap (0.00 eV at the valence-band top and 0.31 eV at the conduction-band bottom), with chemical potentials, counted from the elements at 0 K, of −1.20 eV for Cl and −0.30 eV for Br, in equilibrium with Cl₂ gas at 1000 K and 1 bar, elemental Se and solid KBr from the Materials Project. By these energies the crystal can't form from Br₂ at 1000 K and 1 bar (−1.08 eV for Br), so the growth that needs the least of that gas is taken, whether or not it is the best.", "At a charge of +1 the defect can capture an electron from the conduction-band bottom, which frees 2.06 eV. Its luminescence isn't settled, since its levels aren't, so these numbers are only for information. The atoms then move, by 12.3 amu^½ Å in mass-weighted distance, and give 1.28 eV to phonons, so the emission peaks at 0.78 eV. Of that relaxation, 0.18 eV is the correction for the cell's size, mostly for the ions' polarisation beyond it. The motion and its forces are only those within the cell. By the forces that set off that motion, the phonons' mean energy is 18 meV, and so the Huang–Rhys factor is 73. That makes the band 0.35 eV wide at half its height in the cold, and 0.62 eV at 300 K. The two states' parabolas cross 0.12 eV up, which is the classical barrier to capture without light. Any error in HSE06's gap passes into these energies.", "At a charge of +2 and −2 at least one starting structure didn't settle, or rearranged the whole cell, and is left out.", "These further numbers aren't settled. States at a charge of +2 and −2 aren't counted, since the whole cell rearranged. If they are counted, then by r²SCAN+rVV10's own states, at +2, 0, −1 and −2, without the trapped one, (+2/0) lies 0.23 eV above the valence-band top, and (0/−2) lies 0.22 eV below the conduction-band bottom.", "Another form of this crystal is 2 meV per atom lower, so this one may be unstable to a distortion that this supercell can't hold."], "on_the_method": {"known_error": "This sort of defect wasn't checked systematically, but donors' levels deeper than 0.1 eV were 0.4 eV from measured ones on average, and anion vacancies' 0.6 eV; formation energies were 0.5 eV off for Schottky and Frenkel pairs, nearly all in halides, and a like calculation of neutral oxygen vacancies was 0.8 eV off."}}, "run_times": {"this_property": ["Our DFT code, r²SCAN single point, 2 runs (18 atoms): 12 s (36 k-points) and 15 s (72 k-points) on 4 vCPUs (AMD EPYC).", "Our DFT code, r²SCAN single point with band energies (18 atoms, 36 k-points, bands at 30 k-points): 11 s on 16 vCPUs (AMD EPYC).", "Our DFT code, r²SCAN single point with band energies (18 atoms, 36 k-points, bands at 13 k-points): 17 s on 4 vCPUs (AMD EPYC).", "Our DFT code, HSE06 single point (18 atoms, 32 k-points): 50 s on 32 vCPUs (Intel Xeon).", "Our DFT code, r²SCAN single point with band energies (18 atoms, 32 k-points, bands at 4 k-points): 13 s on 4 vCPUs (Intel Xeon).", "Our DFT code, r²SCAN DFPT Γ-point phonons, permittivity and Born charges with their ground state (18 atoms, 36 k-points, further k-points of its own for the field's response): 88 s on 16 vCPUs (Intel Xeon).", "pydefect, finite-size charge corrections, 23 runs: 2 to 5 s each on 4 vCPUs (AMD EPYC), summing to 60 s.", "Its runs, timed or not, include those on the perfect crystal, and any on an element, but not those behind its hull of competing phases."]}}